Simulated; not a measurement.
{"formula": "ZrRh6Al5", "space_group": "Cmmm", "property": "electric field gradients and quadrupole couplings", "method": {"name": "r²SCAN", "program": "dft", "known_error": "In our tests on 74 crystals, 83 quadrupole couplings of various elements lay typically 10% from the measured ones, and within 25% four times in five, though small ones can be far off."}, "notes": ["The gradients are for atoms at rest. Vzz is the tensor's principal value of largest size. A coupling is the size of eQVzz/h, for the isotope's tabulated quadrupole moment Q (Stone, IAEA, INDC(NDS)-0833, 2021). A site's number counts its element's sites in the structure's order."], "caution": "Some of these results are doubtful; see the notes after them.", "structure": {"cell": {"a": 4.227, "b": 12.687, "c": 6.278}, "sites": [["Zr", "2a", 0, 0, 0], ["Rh", "4l", 0, 0.5, 0.2632], ["Rh", "8n", 0, 0.1695, 0.2573], ["Al", "2d", 0, 0, 0.5], ["Al", "4i", 0, 0.3287, 0], ["Al", "4j", 0, 0.3344, 0.5]], "relaxed_in": "r²SCAN", "starting_structure": "a calculated one from the Alexandria database"}, "values": {"sites": {"Zr": {"Vzz_1e21_V_per_m2": 0.96, "asymmetry": 0.2, "isotope": "91Zr", "quadrupole_coupling_size_MHz": 4.07, "highest_NQR_line_MHz": 1.21}, "Rh1": {"Vzz_1e21_V_per_m2": 2.82, "asymmetry": 0.96}, "Rh2": {"Vzz_1e21_V_per_m2": 3.9, "asymmetry": 0.39}, "Al1": {"Vzz_1e21_V_per_m2": -0.88, "asymmetry": 0.73, "Vzz_axis": "along c", "isotope": "27Al", "quadrupole_coupling_size_MHz": 3.13, "highest_NQR_line_MHz": 0.866}, "Al2": {"Vzz_1e21_V_per_m2": 0.16, "asymmetry": 0.38, "Vzz_axis": "along c", "isotope": "27Al", "quadrupole_coupling_size_MHz": 0.571, "highest_NQR_line_MHz": 0.167}, "Al3": {"Vzz_1e21_V_per_m2": 0.27, "asymmetry": 0.42, "Vzz_axis": "along a", "isotope": "27Al", "quadrupole_coupling_size_MHz": 0.971, "highest_NQR_line_MHz": 0.282}}}, "ground_state": {"method": "r²SCAN", "program": "dft", "energy_above_hull_meV_per_atom": 28, "magnetic_order": "none"}, "notes_on_the_results": {"notes": ["At Al2, a coarser mesh of k-points changes the gradient by 7%.", "By Löwdin's projections, Al1's p orbital along the axis of Vzz holds 0.80 electrons, and the two across it 0.71 each on average; Al2's p orbital along the axis of Vzz holds 0.73 electrons, and the two across it 0.76 each on average; Al3's p orbital along the axis of Vzz holds 0.72 electrons, and the two across it 0.74 each on average. These counts move charge from anions to cations, so they compare only between sites with like neighbours, and to about 0.03 electron. In our tests an imbalance of under 0.2 electron followed the gradient poorly.", "At Zr, Rh1 and Rh2, a coarser mesh of k-points may change the gradient by up to a quarter, or by 0.04 × 10²¹ V/m² where it is small.", "Where the asymmetry is near 1, Vzz's sign and axis say little."]}, "run_times": {"this_property": ["r²SCAN single point with electric field gradients, 2 runs (12 atoms): 9 s (540 k-points) and 13 s (1,050 k-points) on 16 vCPUs (AMD EPYC).", "r²SCAN single point (12 atoms, 540 k-points): 12 s on 16 vCPUs (AMD EPYC).", "Together these used 9.1 vCPU-minutes."]}}